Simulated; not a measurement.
{"formula": "Nb2FeB2", "space_group": "P4/mbm", "property": "relaxed structure and formation energy", "method": {"name": "r²SCAN", "program": "dft", "known_error": "On magnetic metals in our tests, it missed measured formation enthalpies by 0.08 eV per atom and volumes by 2% on average."}, "notes": ["A learned potential took the relaxation's first steps, and DFT finished it. No distortion of lower symmetry was looked for, except any that an order of spins or orbitals brings, so the crystal may be unstable against one.", "The hull is built from a list of measured and predicted phases of these elements, in the same method. Most of those were relaxed by a learned potential and then loosely by DFT, which in a few left the potential's cell as it was.", "In our tests the cohesive energies of 22 transition metals missed by 0.4 eV per atom on average, and a compound carries its elements' errors in proportion.", "The states at the Fermi level are averaged over about 0.1 eV.", "The formation energy is relative to bcc Nb, ferromagnetic bcc Fe and α-rhombohedral B.", "Our list of phases has no other structure of this formula, so none was compared.", "r²SCAN puts the magnetic metals Cr, Fe and Co too low in energy beside many of their compounds, so one that has been made can seem unstable, most of all where that element is among its competing phases. In our tests, the formation energies of CoSb, Co₂P, Zr₂Co, HfCo₂, FeGe, FeSi and Cr₃Si lay about 0.1 to 0.2 eV per atom above measured ones, but those of Pt's alloys with Cr or Fe (CrPt₃, FePt, FePt₃ and Fe₃Pt) lay about as far below.", "r²SCAN can give a metal moments that are too large, or that the real one lacks, and can choose the wrong order."], "structure": {"cell": {"a": 5.914, "c": 3.268}, "sites": [["Nb", "4g", 0.1812, 0.6812, 0], ["Fe", "2b", 0, 0, 0.5], ["B", "4h", 0.3925, 0.8925, 0.5]], "relaxed_in": "r²SCAN", "before_relaxation": {"source": "a calculated one from the Materials Project", "space_group": "P4/mbm", "cell": {"a": 5.756, "c": 3.404}, "sites": [["Nb", "4g", 0.1797, 0.6797, 0], ["Fe", "2b", 0, 0, 0.5], ["B", "4h", 0.3853, 0.8853, 0.5]]}}, "values": {"formation_energy_eV_per_atom": -0.662, "energy_above_hull_meV_per_atom": 19, "cohesive_energy_eV_per_atom": 6.64, "band_gap_eV": 0.0, "states_at_fermi_level_per_eV_per_atom": 0.32, "unenhanced_sommerfeld_coefficient_mJ_per_K2_per_mol_of_atoms": 0.76, "density_g_per_cm3": 7.65, "volume_Å3_per_atom": 11.43, "magnetic_order": "antiferromagnetic", "kind_of_order_is_decided_in_this_method": true, "net_moment_μB_per_formula_unit": 0.0, "dimensions_of_bonding": 3, "is_polar": false, "nearest_neighbours_Å": {"B–B": 1.8, "Nb–B": 2.4, "Fe–B": 2.41}, "neighbours": {"Nb": "6 B (4 at 2.40 and 2 at 2.41 Å), 4 Fe at 2.72 Å and 7 Nb (1 at 3.03, 4 at 3.07 and 2 at 3.27 Å)", "Fe": "4 B at 2.41 Å and 8 Nb at 2.72 Å", "B": "1 B at 1.80 Å, 6 Nb (4 at 2.40 and 2 at 2.41 Å) and 2 Fe at 2.41 Å"}, "shortest_distances_of_other_pairs_Å": {"Fe–Fe": 3.27}, "lowest_mixture_of_other_formulas": [{"formula": "NbB", "space_group": "Cmcm", "share_of_atoms": 0.8, "formation_energy_eV_per_atom": -0.851, "structure_is_from": "the Materials Project"}, {"formula": "Fe", "share_of_atoms": 0.2}], "energy_above_that_mixture_meV_per_atom": 19}, "notes_on_the_results": {"notes": ["The relaxed crystal is itself among the listed phases, one from the Materials Project, and the Materials Project or the COD lists a sample in its space group."]}, "run_times": {"relaxation_and_ground_state": ["r²SCAN single point, 12 runs: from 5 s (10 atoms, 384 k-points, light settings) to 66 s (20 atoms, 192 k-points, spin-polarised, light settings) on 4 vCPUs, summing to 5.7 min.", "r²SCAN single point, 9 runs (spin-polarised, light settings): from 6 s to 28 s (both of those: 20 atoms, 192 k-points) on 16 vCPUs, summing to 2.0 min.", "r²SCAN relaxation, 3 runs (spin-polarised): from 2.4 min (10 atoms, 350 k-points, 5 steps) to 3.3 min (20 atoms, 192 k-points, 6 steps) on 4 vCPUs (Intel Xeon 6975P-C), summing to 8.2 min.", "r²SCAN single point with band energies (10 atoms, 720 k-points, bands at 274 k-points, spin-polarised): 19 s on 16 vCPUs (AMD EPYC).", "Together these used 92 vCPU-minutes."]}}